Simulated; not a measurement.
{"formula": "MgZn6Ga6", "space_group": "P6/mmm", "property": "Bader charges", "method": {"name": "r²SCAN, with Bader's analysis of the density", "program": "our DFT code", "known_error": "In our tests on over 100 crystals, our DFT code's and VASP's mean charges of an element differed by 0.01 e in the median, and by about 0.3 e at most, in perchlorates, where our DFT code's match a calculation with all the electrons."}, "notes": ["Sites are numbered by element in the order of the structure's list, and are given only where an element's atoms differ by 0.05 e or more.", "A Bader charge is not an oxidation state: in a salt it's usually smaller, and in an alloy it also counts how the atoms share the space.", "Our own script averages the atoms' charges, and gives any maximum of the density on a bond between two like atoms of a non-metal or metalloid to those atoms.", "Electrons between the atoms, as in an electride, count as an atom's unless the density has a maximum there."], "values": {"mean_charges_e": {"Mg": 1.53, "Zn": -0.03, "Ga": -0.23}, "charges_of_unlike_sites_e": {"Ga1": -0.61, "Ga2": 0.01, "Ga3": -0.09}, "mean_basin_volumes_Å3": {"Mg": 7.8, "Zn": 15.0, "Ga": 19.6}}, "structure": {"cell": {"a": 5.157, "c": 9.354}, "sites": [["Mg", "1a", 0, 0, 0], ["Zn", "6i", 0.5, 0, 0.2464], ["Ga", "2c", "1/3", "2/3", 0], ["Ga", "2d", "1/3", "2/3", 0.5], ["Ga", "2e", 0, 0, 0.3589]], "relaxed_in": "r²SCAN", "starting_structure": "a calculated one from the Alexandria database"}, "ground_state": {"method": "r²SCAN", "program": "our DFT code", "energy_above_hull_meV_per_atom": 98, "magnetic_order": "none"}, "run_times": {"this_property": ["Our DFT code, r²SCAN single point with Bader charges (13 atoms, 500 k-points): 47 s on 4 vCPUs (Intel Xeon)."]}}